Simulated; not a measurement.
{"formula": "C6H8N6", "space_group": "C2/c", "property": "orbital make-up of the electronic states", "method": {"name": "r²SCAN+rVV10, with Löwdin's projections of the states", "program": "our DFT code", "known_error": "In our tests on 61 crystals, our DFT code and VASP agreed within 0.05 eV on a centre and 1 point on a share nine times in ten, but another choice of orbitals often changes a share by 10 to 60% of itself, and typically moves a centre by 0.1 eV, or by 0.3 for an early metal's d and 0.7 for a metal's p."}, "notes": ["Our DFT code projects the states on free atoms' orbitals, made orthogonal by Löwdin's method, and our own script averages over energy, so counts and shares are approximate.", "A shell's centre is the mean energy of the middle 80% of its filled states, over all its element's atoms, and its marks are the means around their 10% and 90% points. Its count includes its share of the bonds, so a formally empty shell has one too.", "What a shell has below the lowest energy that is counted, as in the 2s bands of N, O and F, is left out, so its count can be short.", "Energies are from the valence-band top, and states are counted down to −12 eV. A shell may have gaps between its marks, so its centre is a mean and needn't be a level. Weight in a distant band can pull a mark far out, and the centre too.", "The shares of the highest filled and the lowest empty state are means over any states that are degenerate with them. Those within 0.3 eV can differ, since a flatter band nearby can outweigh that state.", "The rest of the states lies in shells that aren't named, such as most elements' outer s, or in no orbital, as between the atoms.", "The remaining notes are on the crystal's structure and ground state.", "In a crystal of molecules, the gap in r²SCAN+rVV10 was typically 35 to 45% narrower than by G₀W₀ in our tests."], "structure": {"cell": {"a": 14.903, "b": 6.801, "c": 6.8, "beta": 92.28}, "sites": [["C", "8f", 0.0453, 0.0212, 0.0356], ["C", "8f", 0.1054, 0.3298, 0.5781], ["C", "8f", 0.1638, 0.1634, 0.1357], ["H", "8f", 0.0544, 0.3758, 0.4695], ["H", "8f", 0.0889, 0.3853, 0.7228], ["H", "8f", 0.1715, 0.3822, 0.5395], ["H", "8f", 0.2115, 0.2766, 0.1801], ["N", "8f", 0.0794, 0.2005, 0.0672], ["N", "8f", 0.1084, 0.1163, 0.5828], ["N", "8f", 0.1844, 0.0258, 0.6479]], "relaxed_in": "r²SCAN+rVV10", "starting_structure": "a measured one from the Crystallography Open Database"}, "values": {"filled_shells": {"C 2p": {"electrons_per_atom": 2.7, "centre_eV": -5.13, "lower_mark_eV": -9.5, "upper_mark_eV": -1.3}, "H 1s": {"electrons_per_atom": 0.7, "centre_eV": -5.26, "lower_mark_eV": -9.2, "upper_mark_eV": -2.9}, "N 2p": {"electrons_per_atom": 3.3, "centre_eV": -3.92, "lower_mark_eV": -9.5, "upper_mark_eV": -0.8}}, "shares_within_0.3_eV_of_the_valence_band_top_percent": {"N 2p": 55, "C 2p": 42, "H 1s": 2, "the rest": 1}, "shares_within_0.3_eV_of_the_conduction_band_bottom_percent": {"N 2p": 65, "C 2p": 27, "H 1s": 4, "the rest": 3}, "shares_of_the_highest_filled_state_percent": {"N 2p": 55, "C 2p": 42, "H 1s": 2, "the rest": 1}, "shares_of_the_lowest_empty_state_percent": {"N 2p": 64, "C 2p": 27, "H 1s": 5, "the rest": 4}}, "ground_state": {"method": "r²SCAN+rVV10", "program": "our DFT code", "energy_above_hull_meV_per_atom": 211, "magnetic_order": "none"}, "notes_on_the_results": {"notes": ["The remaining notes are on the crystal's structure and ground state.", "Its volume ends 5% smaller than in the measured structure from which it began. The calculation leaves out thermal and zero-point expansion."]}, "run_times": {"this_property": ["Our DFT code, r²SCAN+rVV10 single point with density of states (40 atoms, 4×4×4 k-mesh, 648-point k-mesh for the density of states): 49 s on 16 vCPUs (AMD EPYC)."]}}